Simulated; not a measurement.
{"material": "amorphous Al₀.₅Si₀.₅O₁.₂₇N₀.₃₂ on 4H-SiC", "family": "amorphous insulators on GaN and silicon carbide", "design": {"channel": "4H-SiC", "host": "Al", "guest": "Si", "share": 0.5, "nitrogen": 0.2}, "what": "one periodic stack of amorphous Al₀.₅Si₀.₅O₁.₂₇N₀.₃₂ and 4H-SiC(0001), with two interfaces", "formula": "Al22C120H24N16O65Si142", "method": "Quenched from the melt with the learned potential PET-MAD, and partly relaxed in r²SCAN with the channel's inner planes held. The barriers use this stack's line-up, HSE06 edges for the channel, and dielectric-dependent PBE0 edges for the vibrating glass. The channel is two mirrored halves, whose backs are capped with hydrogen and face each other across a gap.", "check_against_measurements": {"summary": "Barriers for holes were compared with 18 photoemission values from three groups, mostly of simple oxides on GaN. A change of insulator within one group's values was 0.63 eV off, against 1.03 eV for predicting no change, but among the metal oxides alone it was hardly better than predicting no change. Barriers for electrons failed the same check (1.6 eV off, no better than no change), and oxynitrides, the interface's own dipole and the other properties are unchecked.", "properties": {"barrier for holes": {"bar": "missed, with an error in a change of 0.63 eV, where 0.5 was allowed and predicting no change gives 1.03", "least_change_taken_as_resolved": "0.65 eV"}}, "failed": {"barrier for electrons": "an error in a change of 1.63 eV, against a bar of 0.50 and 1.60 for predicting no change"}}, "known_limit": "Against 12 measured cases on GaN and SiC, ten of this method's conduction edges were within about 0.8 eV, as often high as low. MgO's was about 3 eV too low, and that of an oxide of Al and Ti 1.5 eV too high. So a change in the barrier for electrons between insulators was no better than predicting none.", "caveats": ["By our own rule, a cell is partly crystallised if its cations' strongest Bragg peak is over half a perfect crystal's. Glassy ones have 0.15 to 0.4 of it, and some lie between.", "The hybrid's gaps of these glasses can miss those of real films by about 2 eV either way. Silica's is 9.9 eV against a measured 8.9 (Afanas'ev and Stesmans, 2000), and MgO's barriers on GaN are 2.3 eV for holes and 0.1 for electrons, against a measured 1.2 and 2.8 (Supardan and colleagues, 2019)."], "against_photoemission": "This very pair wasn't compared. In the check's Al₂O₃ on 4H-SiC, the insulator's conduction edge over the channel's valence edge is 0.82 eV below one group's measured value, and the barrier for holes is 0.71 eV above one group's measured value. In the check's Al₂Hf₂O₇ on 4H-SiC, the insulator's conduction edge over the channel's valence edge is 0.24 eV below one group's measured value, and the barrier for holes is 1.01 eV above one group's measured value. In the check's SiO₂ on 4H-SiC, the insulator's conduction edge over the channel's valence edge is 0.13 eV above one group's measured value, and the barrier for holes is 0.88 eV above one group's measured value. Nitrogen moves the valence edge, and this design may miss by another amount.", "quench_ps": 13.8, "partly_crystallised": false, "strongest_bragg_peak_of_the_cations": 0.268, "barriers_ev": {"electrons": 1.739, "holes": 2.012}, "r2scan_gap_at_one_k_point_ev": 2.193, "largest_force_left_ev_angstrom": 0.103, "structure_from_learned_potential": {"lattice_angstrom": [[9.228, 5.328, 0.0], [-9.228, 5.328, 0.0], [0.0, 0.0, 46.843]], "sites_fractional": [["Si", 0.9971, 0.508, 0.5847], ["Si", 0.1668, 0.8366, 0.5878], ["Si", 0.004, 0.0096, 0.5859], ["Si", 0.1671, 0.3368, 0.5829], ["Si", 0.3361, 0.6685, 0.5838], ["Si", 0.3342, 0.1677, 0.5845], ["Si", 0.4988, 0.498, 0.582], ["Si", 0.6652, 0.838, 0.5866], ["Si", 0.5041, 0.002, 0.5867], ["Si", 0.6619, 0.3369, 0.5842], ["Si", 0.8328, 0.6779, 0.5861], ["Si", 0.8336, 0.1812, 0.5845], ["C", 0.1668, 0.6711, 0.5731], ["C", 0.3345, 0.9988, 0.573], ["C", 0.1676, 0.1685, 0.5707], ["C", 0.3348, 0.5025, 0.5698], ["C", 0.5023, 0.8374, 0.5718], ["C", 0.4985, 0.3332, 0.5699], ["C", 0.665, 0.6719, 0.5722], ["C", 0.8336, 0.0067, 0.5739], ["C", 0.664, 0.1704, 0.5714], ["C", 0.8305, 0.5066, 0.572], ["C", 0.0024, 0.8405, 0.5727], ["C", 0.001, 0.3424, 0.5705], ["Si", 0.1663, 0.6674, 0.5317], ["Si", 0.3333, 0.9991, 0.532], ["Si", 0.1666, 0.1662, 0.531], ["Si", 0.3334, 0.5002, 0.5304], ["Si", 0.5009, 0.8343, 0.5313], ["Si", 0.4996, 0.3327, 0.5304], ["Si", 0.6666, 0.6682, 0.5313], ["Si", 0.8334, 0.001, 0.532], ["Si", 0.6657, 0.167, 0.5313], ["Si", 0.8328, 0.5011, 0.5314], ["Si", 0.001, 0.835, 0.5319], ["Si", 0.0, 0.3353, 0.5308], ["C", 0.1667, 0.5, 0.518], ["C", 0.3333, 0.8333, 0.518], ["C", 0.1667, 1.0, 0.518], ["C", 0.3333, 0.3333, 0.518], ["C", 0.5, 0.6667, 0.518], ["C", 0.5, 0.1667, 0.518], ["C", 0.6667, 0.5, 0.518], ["C", 0.8333, 0.8333, 0.518], ["C", 0.6667, 1.0, 0.518], ["C", 0.8333, 0.3333, 0.518], ["C", 0.0, 0.6667, 0.518], ["C", 0.0, 0.1667, 0.518], ["Si", 0.1667, 0.5, 0.4775], ["Si", 0.3333, 0.8333, 0.4775], ["Si", 0.1667, 1.0, 0.4775], ["Si", 0.3333, 0.3333, 0.4775], ["Si", 0.5, 0.6667, 0.4775], ["Si", 0.5, 0.1667, 0.4775], ["Si", 0.6667, 0.5, 0.4775], ["Si", 0.8333, 0.8333, 0.4775], ["Si", 0.6667, 1.0, 0.4775], ["Si", 0.8333, 0.3333, 0.4775], ["Si", 0.0, 0.6667, 0.4775], ["Si", 0.0, 0.1667, 0.4775], ["C", 0.1667, 0.6667, 0.4641], ["C", 0.3333, 0.0, 0.4641], ["C", 0.1667, 0.1667, 0.4641], ["C", 0.3333, 0.5, 0.4641], ["C", 0.5, 0.8333, 0.4641], ["C", 0.5, 0.3333, 0.4641], ["C", 0.6667, 0.6667, 0.4641], ["C", 0.8333, 0.0, 0.4641], ["C", 0.6667, 0.1667, 0.4641], ["C", 0.8333, 0.5, 0.4641], ["C", 0.0, 0.8333, 0.4641], ["C", 0.0, 0.3333, 0.4641], ["Si", 0.1667, 0.6667, 0.4238], ["Si", 0.3333, 0.0, 0.4238], ["Si", 0.1667, 0.1667, 0.4238], ["Si", 0.3333, 0.5, 0.4238], ["Si", 0.5, 0.8333, 0.4238], ["Si", 0.5, 0.3333, 0.4238], ["Si", 0.6667, 0.6667, 0.4238], ["Si", 0.8333, 0.0, 0.4238], ["Si", 0.6667, 0.1667, 0.4238], ["Si", 0.8333, 0.5, 0.4238], ["Si", 0.0, 0.8333, 0.4238], ["Si", 0.0, 0.3333, 0.4238], ["C", 1.0, 0.5, 0.4104], ["C", 0.1667, 0.8333, 0.4104], ["C", 0.0, 0.0, 0.4104], ["C", 0.1667, 0.3333, 0.4104], ["C", 0.3333, 0.6667, 0.4104], ["C", 0.3333, 0.1667, 0.4104], ["C", 0.5, 0.5, 0.4104], ["C", 0.6667, 0.8333, 0.4104], ["C", 0.5, 1.0, 0.4104], ["C", 0.6667, 0.3333, 0.4104], ["C", 0.8333, 0.6667, 0.4104], ["C", 0.8333, 0.1667, 0.4104], ["Si", 1.0, 0.5, 0.37], ["Si", 0.1667, 0.8333, 0.37], ["Si", 0.0, 0.0, 0.37], ["Si", 0.1667, 0.3333, 0.37], ["Si", 0.3333, 0.6667, 0.37], ["Si", 0.3333, 0.1667, 0.37], ["Si", 0.5, 0.5, 0.37], ["Si", 0.6667, 0.8333, 0.37], ["Si", 0.5, 1.0, 0.37], ["Si", 0.6667, 0.3333, 0.37], ["Si", 0.8333, 0.6667, 0.37], ["Si", 0.8333, 0.1667, 0.37], ["C", 0.1667, 0.6667, 0.3566], ["C", 0.3333, 0.0, 0.3566], ["C", 0.1667, 0.1667, 0.3566], ["C", 0.3333, 0.5, 0.3566], ["C", 0.5, 0.8333, 0.3566], ["C", 0.5, 0.3333, 0.3566], ["C", 0.6667, 0.6667, 0.3566], ["C", 0.8333, 0.0, 0.3566], ["C", 0.6667, 0.1667, 0.3566], ["C", 0.8333, 0.5, 0.3566], ["C", 0.0, 0.8333, 0.3566], ["C", 0.0, 0.3333, 0.3566], ["H", 0.1667, 0.6667, 0.3337], ["H", 0.3333, 0.0, 0.3337], ["H", 0.1667, 0.1667, 0.3337], ["H", 0.3333, 0.5, 0.3337], ["H", 0.5, 0.8333, 0.3337], ["H", 0.5, 0.3333, 0.3337], ["H", 0.6667, 0.6667, 0.3337], ["H", 0.8333, 0.0, 0.3337], ["H", 0.6667, 0.1667, 0.3337], ["H", 0.8333, 0.5, 0.3337], ["H", 0.0, 0.8333, 0.3337], ["H", 0.0, 0.3333, 0.3337], ["Si", 0.0035, 0.5074, 0.001], ["Si", 0.167, 0.8382, 0.0003], ["Si", 0.0025, 0.0013, 0.0002], ["Si", 0.169, 0.3361, 0.0013], ["Si", 0.3348, 0.6703, 0.0], ["Si", 0.3347, 0.1701, 0.003], ["Si", 0.5002, 0.5013, 0.0005], ["Si", 0.6685, 0.8449, 0.9964], ["Si", 0.5015, 0.0038, 0.9996], ["Si", 0.668, 0.334, 0.0017], ["Si", 0.8326, 0.6644, 0.9947], ["Si", 0.8347, 0.1742, 0.0003], ["C", 0.1684, 0.6721, 0.0137], ["C", 0.3346, 0.0036, 0.0136], ["C", 0.1669, 0.1687, 0.0147], ["C", 0.3348, 0.5029, 0.0138], ["C", 0.5016, 0.8364, 0.0129], ["C", 0.5012, 0.3359, 0.0143], ["C", 0.6689, 0.6724, 0.0096], ["C", 0.8368, 0.006, 0.012], ["C", 0.6678, 0.1675, 0.0148], ["C", 0.8354, 0.5045, 0.0133], ["C", 0.9965, 0.8317, 0.0125], ["C", 0.0029, 0.3387, 0.0129], ["Si", 0.1667, 0.6678, 0.0539], ["Si", 0.3337, 0.0004, 0.054], ["Si", 0.1663, 0.1667, 0.0545], ["Si", 0.3339, 0.5009, 0.054], ["Si", 0.5008, 0.8338, 0.0532], ["Si", 0.5002, 0.3337, 0.0544], ["Si", 0.6678, 0.6685, 0.0522], ["Si", 0.8334, 0.0006, 0.0531], ["Si", 0.6668, 0.1663, 0.0542], ["Si", 0.8341, 0.502, 0.0535], ["Si", 0.9983, 0.8318, 0.0531], ["Si", 0.0001, 0.3341, 0.0538], ["C", 0.1667, 0.5, 0.0671], ["C", 0.3333, 0.8333, 0.0671], ["C", 0.1667, 1.0, 0.0671], ["C", 0.3333, 0.3333, 0.0671], ["C", 0.5, 0.6667, 0.0671], ["C", 0.5, 0.1667, 0.0671], ["C", 0.6667, 0.5, 0.0671], ["C", 0.8333, 0.8333, 0.0671], ["C", 0.6667, 1.0, 0.0671], ["C", 0.8333, 0.3333, 0.0671], ["C", 0.0, 0.6667, 0.0671], ["C", 0.0, 0.1667, 0.0671], ["Si", 0.1667, 0.5, 0.1075], ["Si", 0.3333, 0.8333, 0.1075], ["Si", 0.1667, 1.0, 0.1075], ["Si", 0.3333, 0.3333, 0.1075], ["Si", 0.5, 0.6667, 0.1075], ["Si", 0.5, 0.1667, 0.1075], ["Si", 0.6667, 0.5, 0.1075], ["Si", 0.8333, 0.8333, 0.1075], ["Si", 0.6667, 1.0, 0.1075], ["Si", 0.8333, 0.3333, 0.1075], ["Si", 0.0, 0.6667, 0.1075], ["Si", 0.0, 0.1667, 0.1075], ["C", 0.1667, 0.6667, 0.121], ["C", 0.3333, 0.0, 0.121], ["C", 0.1667, 0.1667, 0.121], ["C", 0.3333, 0.5, 0.121], ["C", 0.5, 0.8333, 0.121], ["C", 0.5, 0.3333, 0.121], ["C", 0.6667, 0.6667, 0.121], ["C", 0.8333, 0.0, 0.121], ["C", 0.6667, 0.1667, 0.121], ["C", 0.8333, 0.5, 0.121], ["C", 0.0, 0.8333, 0.121], ["C", 0.0, 0.3333, 0.121], ["Si", 0.1667, 0.6667, 0.1613], ["Si", 0.3333, 0.0, 0.1613], ["Si", 0.1667, 0.1667, 0.1613], ["Si", 0.3333, 0.5, 0.1613], ["Si", 0.5, 0.8333, 0.1613], ["Si", 0.5, 0.3333, 0.1613], ["Si", 0.6667, 0.6667, 0.1613], ["Si", 0.8333, 0.0, 0.1613], ["Si", 0.6667, 0.1667, 0.1613], ["Si", 0.8333, 0.5, 0.1613], ["Si", 0.0, 0.8333, 0.1613], ["Si", 0.0, 0.3333, 0.1613], ["C", 1.0, 0.5, 0.1746], ["C", 0.1667, 0.8333, 0.1746], ["C", 0.0, 0.0, 0.1746], ["C", 0.1667, 0.3333, 0.1746], ["C", 0.3333, 0.6667, 0.1746], ["C", 0.3333, 0.1667, 0.1746], ["C", 0.5, 0.5, 0.1746], ["C", 0.6667, 0.8333, 0.1746], ["C", 0.5, 1.0, 0.1746], ["C", 0.6667, 0.3333, 0.1746], ["C", 0.8333, 0.6667, 0.1746], ["C", 0.8333, 0.1667, 0.1746], ["Si", 1.0, 0.5, 0.215], ["Si", 0.1667, 0.8333, 0.215], ["Si", 0.0, 0.0, 0.215], ["Si", 0.1667, 0.3333, 0.215], ["Si", 0.3333, 0.6667, 0.215], ["Si", 0.3333, 0.1667, 0.215], ["Si", 0.5, 0.5, 0.215], ["Si", 0.6667, 0.8333, 0.215], ["Si", 0.5, 1.0, 0.215], ["Si", 0.6667, 0.3333, 0.215], ["Si", 0.8333, 0.6667, 0.215], ["Si", 0.8333, 0.1667, 0.215], ["C", 0.1667, 0.6667, 0.2285], ["C", 0.3333, 0.0, 0.2285], ["C", 0.1667, 0.1667, 0.2285], ["C", 0.3333, 0.5, 0.2285], ["C", 0.5, 0.8333, 0.2285], ["C", 0.5, 0.3333, 0.2285], ["C", 0.6667, 0.6667, 0.2285], ["C", 0.8333, 0.0, 0.2285], ["C", 0.6667, 0.1667, 0.2285], ["C", 0.8333, 0.5, 0.2285], ["C", 0.0, 0.8333, 0.2285], ["C", 0.0, 0.3333, 0.2285], ["H", 0.1667, 0.6667, 0.2513], ["H", 0.3333, 0.0, 0.2513], ["H", 0.1667, 0.1667, 0.2513], ["H", 0.3333, 0.5, 0.2513], ["H", 0.5, 0.8333, 0.2513], ["H", 0.5, 0.3333, 0.2513], ["H", 0.6667, 0.6667, 0.2513], ["H", 0.8333, 0.0, 0.2513], ["H", 0.6667, 0.1667, 0.2513], ["H", 0.8333, 0.5, 0.2513], ["H", 0.0, 0.8333, 0.2513], ["H", 0.0, 0.3333, 0.2513], ["N", 0.1535, 0.8349, 0.6253], ["O", 0.1897, 0.0891, 0.6742], ["N", 0.8269, 0.565, 0.8491], ["O", 0.4978, 0.2051, 0.901], ["N", 0.8544, 0.4582, 0.7645], ["Si", 0.9598, 0.191, 0.7499], ["Si", 0.7643, 0.2862, 0.7799], ["Al", 0.0957, 0.865, 0.758], ["O", 0.1153, 0.6945, 0.7575], ["O", 0.2479, 0.5807, 0.7127], ["O", 0.0519, 0.1329, 0.7669], ["O", 0.1963, 0.6871, 0.9137], ["Al", 0.6834, 0.3789, 0.84], ["Si", 0.8436, 0.703, 0.8737], ["N", 0.3376, 0.4961, 0.6687], ["O", 0.3355, 0.3515, 0.9198], ["O", 0.7647, 0.2979, 0.8152], ["Al", 0.8306, 0.2342, 0.8453], ["O", 0.8754, 0.8494, 0.8562], ["O", 0.6398, 0.6379, 0.6657], ["O", 0.0845, 0.915, 0.7219], ["O", 0.7788, 0.8943, 0.8084], ["Si", 0.4886, 0.3191, 0.6359], ["O", 0.5123, 0.0146, 0.9654], ["O", 0.2985, 0.2833, 0.7945], ["O", 0.2834, 0.5413, 0.7636], ["N", 0.793, 0.41, 0.9159], ["O", 0.3153, 0.1722, 0.9657], ["O", 0.976, 0.7152, 0.6698], ["O", 0.831, 0.6497, 0.9598], ["Al", 0.314, 0.65, 0.6783], ["Si", 0.1548, 0.1221, 0.7914], ["Al", 0.3324, 0.4953, 0.6306], ["N", 0.5477, 0.4162, 0.7602], ["Al", 0.3035, 0.4547, 0.73], ["O", 0.9661, 0.5232, 0.6214], ["O", 0.8732, 0.8944, 0.6782], ["Al", 0.1243, 0.5452, 0.7409], ["Si", 0.6659, 0.2491, 0.9018], ["O", 0.5982, 0.1978, 0.769], ["Si", 0.0591, 0.679, 0.6455], ["O", 0.9878, 0.4099, 0.8491], ["Al", 0.1816, 0.0221, 0.6391], ["O", 0.6772, 0.3351, 0.9678], ["Si", 0.2872, 0.3311, 0.8877], ["O", 0.7086, 0.6268, 0.8958], ["Al", 0.7729, 0.7775, 0.6474], ["O", 0.0189, 0.0349, 0.6223], ["O", 0.2468, 0.4436, 0.8769], ["Si", 0.3284, 0.3319, 0.9536], ["Al", 0.8697, 0.0625, 0.6876], ["O", 0.2051, 0.0149, 0.778], ["Si", 0.4724, 0.3993, 0.7938], ["O", 0.2599, 0.554, 0.8206], ["Al", 0.1831, 0.518, 0.853], ["Si", 0.969, 0.6207, 0.7798], ["O", 0.831, 0.707, 0.6199], ["Si", 0.8939, 0.9732, 0.8333], ["O", 0.6718, 0.7277, 0.7566], ["O", 0.4752, 0.4655, 0.9658], ["O", 0.1928, 0.0453, 0.9192], ["O", 0.8274, 0.1932, 0.9645], ["Al", 0.3201, 0.0854, 0.8919], ["O", 0.678, 0.8862, 0.9625], ["O", 0.0707, 0.3559, 0.7393], ["O", 0.4826, 0.4692, 0.6175], ["Si", 0.1631, 0.9926, 0.951], ["Al", 0.179, 0.6846, 0.9499], ["N", 0.8476, 0.2212, 0.6201], ["Al", 0.2332, 0.0999, 0.7124], ["O", 0.8642, 0.0962, 0.8473], ["O", 0.0301, 0.005, 0.9653], ["O", 0.8408, 0.3716, 0.6674], ["O", 0.8484, 0.1998, 0.7729], ["O", 0.873, 0.0849, 0.724], ["Al", 0.8329, 0.362, 0.9501], ["N", 0.1699, 0.3409, 0.6186], ["O", 0.3936, 0.1392, 0.7291], ["Si", 0.5838, 0.921, 0.6462], ["O", 0.5282, 0.9918, 0.6214], ["Al", 0.9261, 0.7837, 0.6996], ["O", 0.6655, 0.8429, 0.6241], ["O", 0.4765, 0.7824, 0.7917], ["N", 0.0284, 0.247, 0.6738], ["O", 0.5429, 0.364, 0.8206], ["Si", 0.3646, 0.6121, 0.7939], ["Al", 0.0043, 0.2114, 0.6354], ["Si", 0.5389, 0.2627, 0.7437], ["O", 0.9402, 0.7532, 0.7785], ["O", 0.7202, 0.0247, 0.6656], ["N", 0.4935, 0.541, 0.7162], ["O", 0.2672, 0.9164, 0.8787], ["Al", 0.8163, 0.5964, 0.9222], ["O", 0.3143, 0.6632, 0.9658], ["Al", 0.0068, 0.4151, 0.683], ["O", 0.9723, 0.4977, 0.7138], ["Si", 0.821, 0.4785, 0.7277], ["O", 0.1852, 0.3291, 0.966], ["N", 0.1731, 0.8486, 0.9633], ["Si", 0.8069, 0.3438, 0.6347], ["Si", 0.9782, 0.5627, 0.8424], ["O", 0.06, 0.0617, 0.8204], ["O", 0.6985, 0.2553, 0.8653], ["O", 0.3505, 0.6573, 0.6179], ["Si", 0.6324, 0.5845, 0.739], ["O", 0.4538, 0.8137, 0.6665], ["N", 0.6537, 0.3393, 0.6217], ["Si", 0.5009, 0.51, 0.6811], ["O", 0.2387, 0.2718, 0.7151], ["O", 0.4914, 0.5627, 0.7994], ["Al", 0.6375, 0.777, 0.7887], ["O", 0.2817, 0.2049, 0.8704], ["Si", 0.1442, 0.7612, 0.8902], ["Al", 0.2314, 0.2876, 0.6768], ["O", 0.673, 0.3291, 0.7203], ["N", 0.4555, 0.3396, 0.6695], ["O", 0.0074, 0.5117, 0.9646], ["N", 0.3449, 0.1683, 0.6208], ["N", 0.977, 0.7293, 0.8974], ["O", 0.6855, 0.1171, 0.9147], ["N", 0.7973, 0.6224, 0.7221], ["Al", 0.6648, 0.0327, 0.9476], ["O", 0.1359, 0.5975, 0.6635], ["O", 0.1329, 0.6577, 0.8604], ["O", 0.0274, 0.596, 0.8095]]}, "structure_after_r2scan": {"lattice_angstrom": [[9.228, 5.328, 0.0], [-9.228, 5.328, 0.0], [0.0, 0.0, 46.843]], "sites_fractional": [["Si", 0.9956, 0.5026, 0.5845], ["Si", 0.165, 0.8304, 0.5878], ["Si", 0.0024, 0.0041, 0.5857], ["Si", 0.1646, 0.332, 0.5829], ["Si", 0.3349, 0.6633, 0.5841], ["Si", 0.3322, 0.1626, 0.5845], ["Si", 0.4974, 0.493, 0.5823], ["Si", 0.6633, 0.8321, 0.5865], ["Si", 0.5024, 0.9964, 0.5869], ["Si", 0.661, 0.3321, 0.5842], ["Si", 0.8313, 0.6726, 0.5861], ["Si", 0.8315, 0.175, 0.5845], ["C", 0.1659, 0.666, 0.573], ["C", 0.3331, 0.9944, 0.5731], ["C", 0.166, 0.1646, 0.5706], ["C", 0.3335, 0.4981, 0.5699], ["C", 0.5004, 0.8326, 0.5719], ["C", 0.4975, 0.329, 0.57], ["C", 0.6634, 0.6667, 0.5723], ["C", 0.8319, 0.0016, 0.5739], ["C", 0.6621, 0.1654, 0.5715], ["C", 0.8295, 0.5023, 0.572], ["C", 0.001, 0.8357, 0.5726], ["C", 0.9987, 0.3375, 0.5704], ["Si", 0.1663, 0.6667, 0.5317], ["Si", 0.3331, 0.9982, 0.5321], ["Si", 0.1665, 0.1657, 0.531], ["Si", 0.3333, 0.4995, 0.5305], ["Si", 0.5005, 0.8335, 0.5315], ["Si", 0.4994, 0.332, 0.5305], ["Si", 0.666, 0.6672, 0.5314], ["Si", 0.833, 0.0001, 0.532], ["Si", 0.6653, 0.1661, 0.5313], ["Si", 0.8325, 0.5004, 0.5314], ["Si", 0.0009, 0.8343, 0.5319], ["Si", 0.9998, 0.3346, 0.5308], ["C", 0.1667, 0.5, 0.518], ["C", 0.3333, 0.8333, 0.518], ["C", 0.1667, 1.0, 0.518], ["C", 0.3333, 0.3333, 0.518], ["C", 0.5, 0.6667, 0.518], ["C", 0.5, 0.1667, 0.518], ["C", 0.6667, 0.5, 0.518], ["C", 0.8333, 0.8333, 0.518], ["C", 0.6667, 1.0, 0.518], ["C", 0.8333, 0.3333, 0.518], ["C", 0.0, 0.6667, 0.518], ["C", 0.0, 0.1667, 0.518], ["Si", 0.1667, 0.5, 0.4775], ["Si", 0.3333, 0.8333, 0.4775], ["Si", 0.1667, 1.0, 0.4775], ["Si", 0.3333, 0.3333, 0.4775], ["Si", 0.5, 0.6667, 0.4775], ["Si", 0.5, 0.1667, 0.4775], ["Si", 0.6667, 0.5, 0.4775], ["Si", 0.8333, 0.8333, 0.4775], ["Si", 0.6667, 1.0, 0.4775], ["Si", 0.8333, 0.3333, 0.4775], ["Si", 0.0, 0.6667, 0.4775], ["Si", 0.0, 0.1667, 0.4775], ["C", 0.1667, 0.6667, 0.4641], ["C", 0.3333, 0.0, 0.4641], ["C", 0.1667, 0.1667, 0.4641], ["C", 0.3333, 0.5, 0.4641], ["C", 0.5, 0.8333, 0.4641], ["C", 0.5, 0.3333, 0.4641], ["C", 0.6667, 0.6667, 0.4641], ["C", 0.8333, 0.0, 0.4641], ["C", 0.6667, 0.1667, 0.4641], ["C", 0.8333, 0.5, 0.4641], ["C", 0.0, 0.8333, 0.4641], ["C", 0.0, 0.3333, 0.4641], ["Si", 0.1667, 0.6667, 0.4238], ["Si", 0.3333, 0.0, 0.4238], ["Si", 0.1667, 0.1667, 0.4238], ["Si", 0.3333, 0.5, 0.4238], ["Si", 0.5, 0.8333, 0.4238], ["Si", 0.5, 0.3333, 0.4238], ["Si", 0.6667, 0.6667, 0.4238], ["Si", 0.8333, 0.0, 0.4238], ["Si", 0.6667, 0.1667, 0.4238], ["Si", 0.8333, 0.5, 0.4238], ["Si", 0.0, 0.8333, 0.4238], ["Si", 0.0, 0.3333, 0.4238], ["C", 1.0, 0.5, 0.4104], ["C", 0.1667, 0.8333, 0.4104], ["C", 0.0, 0.0, 0.4104], ["C", 0.1667, 0.3333, 0.4104], ["C", 0.3333, 0.6667, 0.4104], ["C", 0.3333, 0.1667, 0.4104], ["C", 0.5, 0.5, 0.4104], ["C", 0.6667, 0.8333, 0.4104], ["C", 0.5, 1.0, 0.4104], ["C", 0.6667, 0.3333, 0.4104], ["C", 0.8333, 0.6667, 0.4104], ["C", 0.8333, 0.1667, 0.4104], ["Si", 1.0, 0.5, 0.37], ["Si", 0.1667, 0.8333, 0.37], ["Si", 0.0, 0.0, 0.37], ["Si", 0.1667, 0.3333, 0.37], ["Si", 0.3333, 0.6667, 0.37], ["Si", 0.3333, 0.1667, 0.37], ["Si", 0.5, 0.5, 0.37], ["Si", 0.6667, 0.8333, 0.37], ["Si", 0.5, 1.0, 0.37], ["Si", 0.6667, 0.3333, 0.37], ["Si", 0.8333, 0.6667, 0.37], ["Si", 0.8333, 0.1667, 0.37], ["C", 0.1667, 0.6667, 0.3566], ["C", 0.3333, 0.0, 0.3566], ["C", 0.1667, 0.1667, 0.3566], ["C", 0.3333, 0.5, 0.3566], ["C", 0.5, 0.8333, 0.3566], ["C", 0.5, 0.3333, 0.3566], ["C", 0.6667, 0.6667, 0.3566], ["C", 0.8333, 0.0, 0.3566], ["C", 0.6667, 0.1667, 0.3566], ["C", 0.8333, 0.5, 0.3566], ["C", 0.0, 0.8333, 0.3566], ["C", 0.0, 0.3333, 0.3566], ["H", 0.1667, 0.6667, 0.3337], ["H", 0.3333, 0.0, 0.3337], ["H", 0.1667, 0.1667, 0.3337], ["H", 0.3333, 0.5, 0.3337], ["H", 0.5, 0.8333, 0.3337], ["H", 0.5, 0.3333, 0.3337], ["H", 0.6667, 0.6667, 0.3337], ["H", 0.8333, 0.0, 0.3337], ["H", 0.6667, 0.1667, 0.3337], ["H", 0.8333, 0.5, 0.3337], ["H", 0.0, 0.8333, 0.3337], ["H", 0.0, 0.3333, 0.3337], ["Si", 0.0025, 0.5036, 0.0011], ["Si", 0.1666, 0.8347, 0.0004], ["Si", 0.0028, 0.9985, 0.0002], ["Si", 0.1688, 0.3334, 0.0013], ["Si", 0.3343, 0.6675, 0.0002], ["Si", 0.3342, 0.1671, 0.0029], ["Si", 0.4992, 0.4981, 0.0004], ["Si", 0.6678, 0.8403, 0.9969], ["Si", 0.5018, 0.0011, 0.9998], ["Si", 0.6683, 0.3317, 0.0018], ["Si", 0.832, 0.6608, 0.9949], ["Si", 0.8338, 0.17, 0.0006], ["C", 0.1676, 0.6688, 0.0139], ["C", 0.3345, 0.001, 0.0136], ["C", 0.1667, 0.1663, 0.0146], ["C", 0.3346, 0.5007, 0.0139], ["C", 0.5011, 0.8336, 0.0131], ["C", 0.5012, 0.3333, 0.0142], ["C", 0.6682, 0.6689, 0.0097], ["C", 0.8369, 0.0028, 0.0121], ["C", 0.6674, 0.1653, 0.0149], ["C", 0.8352, 0.502, 0.0135], ["C", 0.9961, 0.829, 0.0126], ["C", 0.0024, 0.3354, 0.013], ["Si", 0.1664, 0.6673, 0.0539], ["Si", 0.3337, 0.0001, 0.0539], ["Si", 0.1662, 0.1663, 0.0544], ["Si", 0.3339, 0.5005, 0.0539], ["Si", 0.5006, 0.8333, 0.0532], ["Si", 0.5001, 0.3331, 0.0542], ["Si", 0.6674, 0.6676, 0.0522], ["Si", 0.8336, 0.0001, 0.0531], ["Si", 0.6667, 0.1659, 0.0542], ["Si", 0.8342, 0.5015, 0.0535], ["Si", 0.9981, 0.8313, 0.053], ["Si", 0.0002, 0.3335, 0.0538], ["C", 0.1667, 0.5, 0.0671], ["C", 0.3333, 0.8333, 0.0671], ["C", 0.1667, 1.0, 0.0671], ["C", 0.3333, 0.3333, 0.0671], ["C", 0.5, 0.6667, 0.0671], ["C", 0.5, 0.1667, 0.0671], ["C", 0.6667, 0.5, 0.0671], ["C", 0.8333, 0.8333, 0.0671], ["C", 0.6667, 1.0, 0.0671], ["C", 0.8333, 0.3333, 0.0671], ["C", 0.0, 0.6667, 0.0671], ["C", 0.0, 0.1667, 0.0671], ["Si", 0.1667, 0.5, 0.1075], ["Si", 0.3333, 0.8333, 0.1075], ["Si", 0.1667, 1.0, 0.1075], ["Si", 0.3333, 0.3333, 0.1075], ["Si", 0.5, 0.6667, 0.1075], ["Si", 0.5, 0.1667, 0.1075], ["Si", 0.6667, 0.5, 0.1075], ["Si", 0.8333, 0.8333, 0.1075], ["Si", 0.6667, 1.0, 0.1075], ["Si", 0.8333, 0.3333, 0.1075], ["Si", 0.0, 0.6667, 0.1075], ["Si", 0.0, 0.1667, 0.1075], ["C", 0.1667, 0.6667, 0.121], ["C", 0.3333, 0.0, 0.121], ["C", 0.1667, 0.1667, 0.121], ["C", 0.3333, 0.5, 0.121], ["C", 0.5, 0.8333, 0.121], ["C", 0.5, 0.3333, 0.121], ["C", 0.6667, 0.6667, 0.121], ["C", 0.8333, 0.0, 0.121], ["C", 0.6667, 0.1667, 0.121], ["C", 0.8333, 0.5, 0.121], ["C", 0.0, 0.8333, 0.121], ["C", 0.0, 0.3333, 0.121], ["Si", 0.1667, 0.6667, 0.1613], ["Si", 0.3333, 0.0, 0.1613], ["Si", 0.1667, 0.1667, 0.1613], ["Si", 0.3333, 0.5, 0.1613], ["Si", 0.5, 0.8333, 0.1613], ["Si", 0.5, 0.3333, 0.1613], ["Si", 0.6667, 0.6667, 0.1613], ["Si", 0.8333, 0.0, 0.1613], ["Si", 0.6667, 0.1667, 0.1613], ["Si", 0.8333, 0.5, 0.1613], ["Si", 0.0, 0.8333, 0.1613], ["Si", 0.0, 0.3333, 0.1613], ["C", 1.0, 0.5, 0.1746], ["C", 0.1667, 0.8333, 0.1746], ["C", 0.0, 0.0, 0.1746], ["C", 0.1667, 0.3333, 0.1746], ["C", 0.3333, 0.6667, 0.1746], ["C", 0.3333, 0.1667, 0.1746], ["C", 0.5, 0.5, 0.1746], ["C", 0.6667, 0.8333, 0.1746], ["C", 0.5, 1.0, 0.1746], ["C", 0.6667, 0.3333, 0.1746], ["C", 0.8333, 0.6667, 0.1746], ["C", 0.8333, 0.1667, 0.1746], ["Si", 1.0, 0.5, 0.215], ["Si", 0.1667, 0.8333, 0.215], ["Si", 0.0, 0.0, 0.215], ["Si", 0.1667, 0.3333, 0.215], ["Si", 0.3333, 0.6667, 0.215], ["Si", 0.3333, 0.1667, 0.215], ["Si", 0.5, 0.5, 0.215], ["Si", 0.6667, 0.8333, 0.215], ["Si", 0.5, 1.0, 0.215], ["Si", 0.6667, 0.3333, 0.215], ["Si", 0.8333, 0.6667, 0.215], ["Si", 0.8333, 0.1667, 0.215], ["C", 0.1667, 0.6667, 0.2285], ["C", 0.3333, 0.0, 0.2285], ["C", 0.1667, 0.1667, 0.2285], ["C", 0.3333, 0.5, 0.2285], ["C", 0.5, 0.8333, 0.2285], ["C", 0.5, 0.3333, 0.2285], ["C", 0.6667, 0.6667, 0.2285], ["C", 0.8333, 0.0, 0.2285], ["C", 0.6667, 0.1667, 0.2285], ["C", 0.8333, 0.5, 0.2285], ["C", 0.0, 0.8333, 0.2285], ["C", 0.0, 0.3333, 0.2285], ["H", 0.1667, 0.6667, 0.2513], ["H", 0.3333, 0.0, 0.2513], ["H", 0.1667, 0.1667, 0.2513], ["H", 0.3333, 0.5, 0.2513], ["H", 0.5, 0.8333, 0.2513], ["H", 0.5, 0.3333, 0.2513], ["H", 0.6667, 0.6667, 0.2513], ["H", 0.8333, 0.0, 0.2513], ["H", 0.6667, 0.1667, 0.2513], ["H", 0.8333, 0.5, 0.2513], ["H", 0.0, 0.8333, 0.2513], ["H", 0.0, 0.3333, 0.2513], ["N", 0.1516, 0.825, 0.6254], ["O", 0.1869, 0.0721, 0.6743], ["N", 0.82, 0.5418, 0.8493], ["O", 0.497, 0.1873, 0.9013], ["N", 0.8455, 0.4307, 0.7644], ["Si", 0.9529, 0.1649, 0.7504], ["Si", 0.7559, 0.2586, 0.7797], ["Al", 0.0869, 0.8377, 0.7578], ["O", 0.1072, 0.6678, 0.7575], ["O", 0.2352, 0.5528, 0.7121], ["O", 0.0413, 0.1015, 0.7672], ["O", 0.1959, 0.6756, 0.9139], ["Al", 0.6774, 0.3556, 0.8395], ["Si", 0.8384, 0.681, 0.8736], ["N", 0.3343, 0.4818, 0.6686], ["O", 0.3318, 0.3388, 0.9197], ["O", 0.758, 0.2728, 0.815], ["Al", 0.8257, 0.2116, 0.8451], ["O", 0.8701, 0.8277, 0.8565], ["O", 0.6371, 0.624, 0.6662], ["O", 0.0766, 0.8909, 0.7218], ["O", 0.7736, 0.869, 0.8087], ["Si", 0.4856, 0.3083, 0.6359], ["O", 0.514, 0.0099, 0.9656], ["O", 0.2909, 0.2559, 0.7939], ["O", 0.2815, 0.5224, 0.7631], ["N", 0.7915, 0.3954, 0.9159], ["O", 0.3143, 0.1678, 0.9656], ["O", 0.9712, 0.6967, 0.6698], ["O", 0.8296, 0.6428, 0.96], ["Al", 0.3108, 0.635, 0.6787], ["Si", 0.1477, 0.0939, 0.7912], ["Al", 0.3283, 0.4852, 0.6306], ["N", 0.5396, 0.3896, 0.7595], ["Al", 0.2971, 0.432, 0.7301], ["O", 0.965, 0.5149, 0.6213], ["O", 0.8696, 0.8771, 0.678], ["Al", 0.116, 0.5182, 0.7413], ["Si", 0.6661, 0.2338, 0.9018], ["O", 0.5896, 0.1707, 0.7688], ["Si", 0.058, 0.6676, 0.6453], ["O", 0.9828, 0.388, 0.8491], ["Al", 0.1787, 0.0097, 0.639], ["O", 0.6797, 0.3321, 0.968], ["Si", 0.29, 0.3184, 0.8873], ["O", 0.7047, 0.6083, 0.8961], ["Al", 0.7673, 0.7635, 0.6474], ["O", 0.0182, 0.0274, 0.6221], ["O", 0.2481, 0.429, 0.8761], ["Si", 0.3269, 0.3269, 0.9536], ["Al", 0.8672, 0.0458, 0.6873], ["O", 0.1973, 0.9858, 0.7782], ["Si", 0.4647, 0.3728, 0.7931], ["O", 0.2527, 0.5307, 0.8198], ["Al", 0.1779, 0.4982, 0.8524], ["Si", 0.9599, 0.5933, 0.7798], ["O", 0.8287, 0.6977, 0.62], ["Si", 0.8893, 0.9502, 0.8333], ["O", 0.6671, 0.701, 0.757], ["O", 0.4728, 0.4608, 0.9658], ["O", 0.1925, 0.0335, 0.9189], ["O", 0.8261, 0.1858, 0.9649], ["Al", 0.3196, 0.0693, 0.8917], ["O", 0.6772, 0.8776, 0.963], ["O", 0.066, 0.3313, 0.7415], ["O", 0.4785, 0.4595, 0.6176], ["Si", 0.1621, 0.985, 0.9507], ["Al", 0.1781, 0.6777, 0.9499], ["N", 0.8452, 0.2121, 0.6202], ["Al", 0.2248, 0.077, 0.7125], ["O", 0.861, 0.0747, 0.8471], ["O", 0.0314, 0.0004, 0.9653], ["O", 0.8419, 0.3614, 0.6673], ["O", 0.8379, 0.1698, 0.773], ["O", 0.8689, 0.0636, 0.7238], ["Al", 0.8327, 0.3523, 0.9504], ["N", 0.1646, 0.3342, 0.6185], ["O", 0.3851, 0.1131, 0.7288], ["Si", 0.5792, 0.9085, 0.6463], ["O", 0.5253, 0.9827, 0.6218], ["Al", 0.9173, 0.7607, 0.6995], ["O", 0.6608, 0.8314, 0.6241], ["O", 0.4736, 0.7591, 0.7921], ["N", 0.0268, 0.2317, 0.6737], ["O", 0.537, 0.3391, 0.8199], ["Si", 0.3606, 0.5892, 0.7936], ["Al", 0.0019, 0.2005, 0.6352], ["Si", 0.5316, 0.236, 0.7433], ["O", 0.9319, 0.7263, 0.7783], ["O", 0.7167, 0.01, 0.6658], ["N", 0.4871, 0.5224, 0.7163], ["O", 0.2631, 0.8997, 0.8783], ["Al", 0.8141, 0.5827, 0.9226], ["O", 0.3141, 0.6597, 0.9662], ["Al", 0.0079, 0.4015, 0.6827], ["O", 0.9652, 0.4707, 0.7143], ["Si", 0.8131, 0.4521, 0.7275], ["O", 0.1849, 0.3256, 0.966], ["N", 0.1727, 0.8423, 0.9634], ["Si", 0.8047, 0.3337, 0.6348], ["Si", 0.9716, 0.5405, 0.8425], ["O", 0.0559, 0.0365, 0.8206], ["O", 0.6962, 0.2363, 0.8654], ["O", 0.3498, 0.6488, 0.6181], ["Si", 0.6255, 0.5594, 0.7387], ["O", 0.4496, 0.8006, 0.667], ["N", 0.6524, 0.3321, 0.6219], ["Si", 0.4968, 0.4958, 0.6811], ["O", 0.2335, 0.2508, 0.7152], ["O", 0.4844, 0.5363, 0.7991], ["Al", 0.6331, 0.7525, 0.7888], ["O", 0.2866, 0.1928, 0.8703], ["Si", 0.1409, 0.7443, 0.8899], ["Al", 0.2308, 0.2706, 0.6769], ["O", 0.6661, 0.3015, 0.7201], ["N", 0.4512, 0.3256, 0.6695], ["O", 0.0064, 0.5059, 0.9647], ["N", 0.3406, 0.1597, 0.6208], ["N", 0.9731, 0.7103, 0.8972], ["O", 0.6867, 0.1024, 0.9146], ["N", 0.7893, 0.5957, 0.7216], ["Al", 0.6644, 0.0226, 0.9479], ["O", 0.1348, 0.5862, 0.6635], ["O", 0.1274, 0.6373, 0.8603], ["O", 0.0184, 0.5707, 0.8096]]}, "definitions": "The barrier for holes is the channel's valence edge less the insulator's, and that for electrons is the insulator's conduction edge less the channel's. By our own rule, the glass's valence edge passes over one filled level for every 20 anions, which in oxides usually puts it 0.2 to 0.7 eV under the highest, and with nitrogen can put it further. Its conduction edge passes over up to as many empty levels that are spread over fewer than ten atoms.", "run_times": ["r²SCAN and HSE06 on the channel's crystal (8 atoms): 8 s on 16 vCPUs (Intel Xeon).", "melt, quench and vibrations of the glass with PET-MAD, 6 runs (124 atoms): 2,225 to 3,241 s each on 4 vCPUs (AMD EPYC).", "r²SCAN relaxation of the glass in the DFT code, 6 runs (124 atoms): 115 to 308 s each on 16 vCPUs (AMD EPYC, Intel Xeon).", "levels of the glass in the DFT code, once with HSE06 and twice with dielectric-dependent PBE0, 6 runs (124 atoms): 202 to 381 s each on 16 vCPUs (AMD EPYC, Intel Xeon).", "melt and quench of the insulator on the channel with PET-MAD, 10 runs (293 atoms): 526 to 2,030 s each on 16 vCPUs (AMD EPYC, Intel Xeon).", "r²SCAN relaxation of the stack in the DFT code, 10 runs (389 atoms): 219 to 579 s each on 16 vCPUs (Intel Xeon)."]}